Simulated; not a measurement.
{"formula": "Zn4Se3S", "space_group": "P-43m", "property": "piezoelectric response", "method": {"name": "r²SCAN, from the Berry phases and stresses of strained cells, the Born charges and the vibrations at Γ, at 0 K", "program": "dft", "known_error": "In our tests of r²SCAN on three crystals like wurtzite, d₃₃ was 2 to 20% from the measured one, and a soft crystal's coefficients, or those whose electrons' and atoms' parts largely cancel, can be much further off."}, "notes": ["The coefficients are the independent ones of one domain, in Voigt's notation, with x along a and y in the plane of a and b. e is for a held strain, and d for a free crystal.", "The remaining notes are on the crystal's structure and ground state.", "The gap in r²SCAN is typically 20 to 30% too narrow, by our tests."], "caution": "Some of these results are doubtful; see the notes after them.", "structure": {"cell": {"a": 5.597}, "sites": [["Zn", "4e", 0.2436, 0.2436, 0.2436], ["Se", "3c", 0, 0.5, 0.5], ["S", "1a", 0, 0, 0]], "relaxed_in": "r²SCAN", "starting_structure": "an ordered model of a disordered alloy, made by putting other elements into a structure from the Materials Project or the Crystallography Open Database and relaxing it with the learned potential PET-OMat"}, "values": {"largest_longitudinal_e_C_per_m2": 0.03, "largest_longitudinal_d_pC_per_N": 0.4, "largest_shear_d_pC_per_N": 0.6, "size_of_hydrostatic_d_pC_per_N": 0.0, "largest_longitudinal_g_mV_m_per_N": 4.5, "largest_thickness_coupling_k2_percent": 0.0, "largest_shear_thickness_coupling_k2_percent": 0.0, "largest_clamped_film_e31f_C_per_m2": 0.03, "largest_harvesting_figure_GPa": 0.0, "e_C_per_m2": {"e14": -0.03}, "d_pC_per_N": {"d14": -0.6}, "elastic_constants_GPa": {"C11": 94.0, "C12": 55.4, "C44": 43.2}}, "ground_state": {"method": "r²SCAN", "program": "dft", "energy_above_hull_meV_per_atom": 7, "magnetic_order": "none"}, "notes_on_the_results": {"notes": ["The longitudinal e is largest in size along [111], at −0.03 C/m². Of that, +0.79 comes from the electrons with the atoms held, and −0.82 from the atoms' shifts.", "A plate's most nearly longitudinal thickness vibration has a coupling k² of under 0.1%, however the plate is cut. A shear thickness vibration's k² is under 0.1% in any cut.", "In a film that its substrate holds in the plane, the transverse coefficient e₃₁,f, which is the charge on its faces for a stretch in the plane, is up to 0.03 C/m² in size, with the film's normal along [001]. The harvesting figure e₃₁,f²/ε is under 0.1 GPa.", "In size, the largest longitudinal d is 0.4 pC/N, along [111]. The largest voltage coefficient g of a plate with electrodes on its faces, which is d over the free crystal's permittivity, both along its normal, is 4.5 mV m/N, along [111]. The largest shear coefficient of any cut is 0.6 pC/N in size, with the field along [001], and the shear in the plane normal to the field. The crystal isn't polar, so an equal pressure on all sides gives no polarisation.", "No total e here reaches 0.1 C/m², and two programs' values can differ by 0.02 C/m², so e and the figures that follow from it are rough."]}, "run_times": {"this_property": ["r²SCAN DFPT Γ-point phonons, permittivity and Born charges with their ground state (8 atoms, 5×5×5 k-mesh, 5×5×5 k-mesh for the density and further k-points of its own for the field's response): 20 s on 16 vCPUs (AMD EPYC).", "r²SCAN single point with Berry-phase polarisation, 3 runs (8 atoms, 5×5×5 k-mesh): 14 to 27 s each on 4 vCPUs (AMD EPYC), summing to 67 s.", "Together these used 9.8 vCPU-minutes."]}}